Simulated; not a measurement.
{"formula": "Ba3PtAl10O20", "space_group": "C2/m", "property": "spin–orbit splittings at the band edges", "method": {"name": "r²SCAN with spin–orbit coupling", "program": "dft", "known_error": "In our tests on 11 semiconductors with no atom heavier than tellurium, r²SCAN's split-off energies were typically 5% under the measured ones (in Carrier and Wei, arXiv:cond-mat/0403409), while its gaps are usually too narrow, and its spin splittings have had only one test against measurement (Sakano et al., arXiv:1205.3005)."}, "notes": ["The bands, and so the gap, were made self-consistent with spin–orbit coupling, with no atom moved.", "The crystal has an inversion, which with time reversal keeps every level twofold, so no band's spins are split.", "Coordinates of k are in the reciprocal axes of the conventional cell.", "The remaining notes are on the crystal's structure and ground state.", "In our tests on compounds of Rh, Ir, Pd, Pt or Au with oxygen or a halogen, the gap in r²SCAN was typically 30 to 50% narrower than HSE06's, which may itself be too wide."], "values": {"r²SCAN_gap_without_the_coupling_eV": 3.22, "r²SCAN_gap_with_the_coupling_eV": 3.22, "valence_top_at": "zone-boundary point k = (0, 0, 0.5)", "conduction_bottom_at": "zone-boundary point k = (1, 0, −0.5)", "valence_spin_splitting_meV": 0, "valence_spin_splitting_coefficient_α_eV_Å": 0, "conduction_spin_splitting_meV": 0, "conduction_spin_splitting_coefficient_α_eV_Å": 0}, "structure": {"cell": {"a": 15.602, "b": 11.342, "c": 5.053, "beta": 108.05}, "sites": [["Ba", "2a", 0, 0, 0], ["Ba", "4i", 0.2771, 0, 0.2565], ["Pt", "2b", 0, 0.5, 0], ["Al", "4h", 0, 0.3642, 0.5], ["Al", "8j", 0.1358, 0.2862, 0.1639], ["Al", "8j", 0.1471, 0.1399, 0.6602], ["O", "4i", 0.1068, 0, 0.5323], ["O", "4i", 0.4361, 0, 0.5933], ["O", "8j", 0.0702, 0.3741, 0.8804], ["O", "8j", 0.0856, 0.2549, 0.4328], ["O", "8j", 0.1382, 0.1515, 0.9976], ["O", "8j", 0.2385, 0.3562, 0.3082]], "relaxed_in": "r²SCAN", "starting_structure": "a guess, made by putting other elements into another crystal's structure, and relaxing or resizing it with learned potentials"}, "ground_state": {"method": "r²SCAN", "program": "dft", "energy_above_hull_meV_per_atom": 0, "magnetic_order": "none"}, "notes_on_the_results": {"notes": ["Without the coupling, neither edge is a threefold level that lies clear of the other bands, so no split-off energy is given."]}, "run_times": {"this_property": ["r²SCAN+SOC single point with band energies (34 atoms, 24 k-points, with a search for the band edges over many further k-points): 32 s on 16 vCPUs (AMD EPYC)."]}}